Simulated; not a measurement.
{"formula": "Sr5In2N4", "space_group": "Cmce", "property": "magnetic moments under pressure", "method": {"name": "r²SCAN, from cells of slightly less and more volume with the shape and atoms relaxed, at 0 K", "program": "dft", "known_error": "In our tests of r²SCAN on three strongly magnetic metals, the net moment's fall with pressure was within 12% of the measured one in two of them, but three times too small in YFe₂, and in 29 crystals whose d ln m/d ln V was 1 or more, another meta-GGA found no magnetic order in half, and typically differed by a factor of two in the rest."}, "caution": "The crystal's structure or ground state is in some doubt; see the notes after the results.", "values": {"log_moment_slope_with_log_volume": 0.4, "hydrostatic_bulk_modulus_GPa": 58.2}, "structure": {"cell": {"a": 5.235, "b": 12.098, "c": 15.496}, "sites": [["Sr", "4a", 0, 0, 0], ["Sr", "8f", 0, 0.1193, 0.3259], ["Sr", "8f", 0, 0.2299, 0.5789], ["In", "8f", 0, 0.0942, 0.8059], ["N", "8f", 0, 0.083, 0.1561], ["N", "8f", 0, 0.1946, 0.9226]], "relaxed_in": "r²SCAN", "starting_structure": "a guess, made by putting other elements into another crystal's structure, and relaxing or resizing it with learned potentials"}, "ground_state": {"method": "r²SCAN", "program": "dft", "energy_above_hull_meV_per_atom": 0, "magnetic_order": "ferromagnetic", "kind_of_order_is_decided_in_this_method": false}, "notes_on_the_results": {"notes": ["With 2% less and more volume (steps of 0.02 in ln V), and the shape and atoms relaxed, in the same magnetic order, the pressure changes by +1.21 and −1.11 GPa, which is a bulk modulus of 58.2 GPa. Each 1% of volume changes a by 0.31%, b by 0.34% and c by 0.35%.", "The integral of the spin density's size, which is 0.06 μB per atom, changes by −0.73% when squeezed and by +0.87% when stretched, so d ln m/d ln V is 0.40. The net moment changes by −0.003 and +0.004 μB per formula unit.", "The remaining notes are on the crystal's structure and ground state.", "The magnetic order is undecided, since a rougher run with opposed spins, which are slight within the atomic spheres, ended near or below parallel spins and wasn't followed up. DFT often gives a metal weak moments that the real one lacks, so this one's may not be real."]}, "run_times": {"this_property": ["r²SCAN relaxation in a fixed cell, 6 runs (22 atoms, 192 k-points, spin-polarised): from 58 s (2 steps) to 98 s (4 steps) on 16 vCPUs (AMD EPYC), summing to 7.7 min."]}}